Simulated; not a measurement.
{"formula": "MgCoGe", "space_group": "P4/nmm", "property": "phonon spectrum", "method": {"name": "harmonic phonons by finite displacements in r²SCAN", "program": "The DFT code for the forces and phonopy 4.13 for the interpolation, with our own scripts for the force constants and sums", "known_error": "In our tests on crystals that r²SCAN makes magnetic metals, the highest optical frequency at Γ, without any longitudinal shift, was typically 4% from the measured one and at worst 19% (12 crystals), but it gave a stable ferromagnet (hcp Co) a large imaginary mode in two programs."}, "notes": ["The force constants are from frozen waves at 8 distinct wavevectors, on a superlattice that is at least 10 Å across.", "The electrons are smeared by 0.15 eV, which weakens any anomaly that comes from the Fermi surface.", "The sums over the modes are given whether or not the crystal survives to each temperature, and leave out anharmonicity, thermal expansion, the electrons' part and the spins' part.", "The k-points can move a metal's low modes far: in our tests a denser mesh raised one by half in one metal, and made a large imaginary one real in another.", "The spectrum is that of this magnetic state, and weak moments that the real metal lacks could hide an instability.", "An instability that the Fermi surface causes between the calculated wavevectors could be missed, as could a weak one to a uniform strain.", "The Debye temperature is that of a Debye spectrum with the same mean frequency, and can lie far from the usual one, which rests on the sound waves.", "The dispersion's lines are in the reciprocal axes of the conventional cell, and run from Γ up to the wave that doubles the primitive cell. A point with * is interpolated, which is least sure for the lowest branches, and can make a real mode imaginary."], "caution": "The crystal's structure or ground state is in some doubt; see the notes after the results.", "structure": {"origin_choice": 2, "cell": {"a": 3.858, "c": 6.112}, "sites": [["Mg", "2c", 0.25, 0.25, 0.3182], ["Co", "2a", 0.75, 0.25, 0], ["Ge", "2c", 0.25, 0.25, 0.7757]], "relaxed_in": "r²SCAN", "starting_structure": "a calculated one from the Materials Project"}, "values": {"has_imaginary_modes": false, "highest_frequency_cm-1": 299, "optical_frequencies_at_gamma_cm-1": [147, 147, 187, 216, 216, 216, 223, 223, 232, 264, 269, 269, 269, 299, 299], "frequencies_at_zone_boundary_cm-1": {"Z": [55, 55, 105, 131, 131, 187, 198, 218, 218, 225, 225, 225, 226, 270, 270, 292, 298, 298], "A": [90, 90, 130, 130, 152, 152, 174, 174, 204, 204, 242, 242, 276, 276, 285, 285, 291, 291], "R": [98, 98, 140, 140, 182, 182, 206, 206, 224, 224, 242, 242, 263, 263, 265, 265, 270, 270], "X": [120, 120, 137, 137, 180, 180, 205, 205, 224, 224, 233, 233, 262, 262, 265, 265, 275, 275], "M": [121, 121, 126, 126, 166, 166, 187, 187, 206, 206, 218, 218, 275, 275, 285, 285, 295, 295]}, "dispersion_cm-1": {"(ζ, 0, 0)": {"ζ = 0": [0, 0, 0, 147, 147, 187, 216, 216, 216, 223, 223, 232, 264, 269, 269, 269, 299, 299], "ζ = 1/8*": [31, 40, 58, 149, 151, 184, 210, 211, 214, 224, 225, 239, 261, 266, 268, 271, 296, 297], "ζ = 1/4*": [63, 78, 110, 153, 161, 176, 201, 205, 211, 226, 230, 248, 258, 260, 265, 272, 289, 289], "ζ = 3/8*": [93, 112, 136, 151, 173, 174, 198, 205, 214, 226, 234, 247, 255, 261, 264, 270, 278, 281], "ζ = 1/2": [120, 120, 137, 137, 180, 180, 205, 205, 224, 224, 233, 233, 262, 262, 265, 265, 275, 275]}, "(ζ, ζ, 0)": {"ζ = 0": [0, 0, 0, 147, 147, 187, 216, 216, 216, 223, 223, 232, 264, 269, 269, 269, 299, 299], "ζ = 1/8*": [44, 48, 84, 150, 150, 182, 206, 206, 218, 221, 229, 240, 258, 265, 267, 274, 294, 294], "ζ = 1/4": [82, 89, 135, 139, 157, 179, 189, 215, 217, 222, 224, 232, 248, 263, 274, 280, 283, 290], "ζ = 3/8*": [107, 117, 128, 131, 163, 175, 185, 203, 209, 214, 221, 222, 258, 275, 276, 284, 291, 294], "ζ = 1/2": [121, 121, 126, 126, 166, 166, 187, 187, 206, 206, 218, 218, 275, 275, 285, 285, 295, 295]}, "(0, 0, ζ)": {"ζ = 0": [0, 0, 0, 147, 147, 187, 216, 216, 216, 223, 223, 232, 264, 269, 269, 269, 299, 299], "ζ = 1/8*": [19, 19, 37, 145, 145, 188, 214, 216, 216, 223, 223, 231, 254, 269, 269, 277, 299, 299], "ζ = 1/4*": [37, 37, 70, 140, 140, 188, 208, 217, 217, 224, 224, 228, 241, 269, 269, 285, 299, 299], "ζ = 3/8*": [50, 50, 95, 134, 134, 188, 201, 218, 218, 225, 225, 226, 231, 269, 269, 290, 298, 298], "ζ = 1/2": [55, 55, 105, 131, 131, 187, 198, 218, 218, 225, 225, 225, 226, 270, 270, 292, 298, 298]}}, "density_of_states": {"bin_width_cm-1": 20, "percent_of_modes": [0, 0, 1, 2, 5, 5, 6, 6, 6, 9, 10, 15, 8, 16, 12]}, "mean_frequency_cm-1": 207, "mean_frequency_by_element_cm-1": {"Mg": 228, "Co": 211, "Ge": 182}, "debye_temperature_of_the_mean_frequency_K": 397, "widest_gap_cm-1": 0, "zero_point_energy_meV_per_atom": 38.5, "vibrational_free_energy_meV_per_atom": {"50 K": 38, "100 K": 36, "200 K": 23, "298 K": -1, "600 K": -116, "1000 K": -328}, "vibrational_entropy_J_per_K_mol_atoms": {"50 K": 1.5, "100 K": 7.0, "200 K": 18.9, "298 K": 27.6, "600 K": 44.2, "1000 K": 56.8}, "isochoric_heat_capacity_J_per_K_mol_atoms": {"50 K": 4.0, "100 K": 12.7, "200 K": 20.6, "298 K": 22.8, "600 K": 24.4, "1000 K": 24.7}, "isochoric_specific_heat_at_298_K_J_per_g_K": 0.439, "mean_on_site_force_constant_N_per_m": {"Mg": 77, "Co": 170, "Ge": 162}, "rms_displacement_along_one_axis_at_298_K_Å": {"Mg": 0.09, "Co": 0.072, "Ge": 0.075}, "rms_displacement_along_one_axis_at_0_K_Å": {"Mg": 0.057, "Co": 0.04, "Ge": 0.039}, "rms_displacement_by_axis_at_298_K_Å": {"Mg": {"c": 0.087, "perpendicular to c": 0.091}, "Co": {"c": 0.078, "perpendicular to c": 0.069}, "Ge": {"c": 0.082, "perpendicular to c": 0.071}}}, "ground_state": {"method": "r²SCAN", "program": "dft", "energy_above_hull_meV_per_atom": 0, "magnetic_order": "antiferromagnetic", "kind_of_order_is_decided_in_this_method": false}, "notes_on_the_results": {"notes": ["The zone's boundary is listed only where a wave doubles the cell. The softest mode there has 48% of its kinetic energy on Ge, 40% on Co and 13% on Mg, and moves the atoms mostly perpendicular to c.", "The spectrum has no gap wider than 6 cm⁻¹.", "The forces are those of its calculated antiferromagnetic order at 0 K.", "The remaining notes are on the crystal's structure and ground state.", "An estimate puts this formula's other structure higher. It rests on a stored DFT result in the DFT code's r²SCAN+rVV10, shifted by a fit to the scale of the DFT code's r²SCAN. Only the shift depends on a structure that a learned potential relaxed.", "The magnetic order is undecided, since the lowest states are too close to rank with confidence. DFT often gives a metal weak moments that the real one lacks, so this one's may not be real."]}, "run_times": {"this_property": ["r²SCAN single point (6 atoms, 1,024 k-points, spin-polarised): 63 s on 4 vCPUs (AMD EPYC).", "r²SCAN single point, 25 runs (spin-polarised): from 51 s (6 atoms, 1,024 k-points) to 6.6 min (24 atoms, 256 k-points) on 16 vCPUs (AMD EPYC), summing to 64 min.", "phonopy, phonon spectrum and thermal properties from given force constants (6 atoms): 2 s on 4 vCPUs (AMD EPYC).", "phonopy, phonon density of states from given force constants (6 atoms): 2 s on 4 vCPUs (AMD EPYC).", "phonopy, phonon dispersion from given force constants (6 atoms): 2 s on 4 vCPUs (AMD EPYC).", "Together these used 17 vCPU-hours."]}}